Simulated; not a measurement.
{"material": "Eu on c-BN(110)", "family": "contacts to nitride semiconductors", "design": {"semiconductor": "c-BN", "face": "(110)", "contact": "Eu"}, "name": "Eu on c-BN(110)", "semiconductor": "c-BN", "semiconductor_face": "(110)", "contact": "Eu", "contact_structure": "bcc", "contact_space_group": "Im-3m", "spin": "collinear, started from parallel moments", "terminating_element": null, "segregated_element": null, "method": "Periodic cells of alternating semiconductor and contact, each with two interfaces and its own orientation of the contact, which takes the strain. The learned potential PET-MAD chose each cell's endings and arrangement. Our DFT code then relaxed all but the semiconductor's middle in r²SCAN (PAW, 480 eV). That build's own runs of the bulk crystals set its energies and levels against tables of the crystals' lattices, energies of formation and HSE06 band edges. Those tables and the comparison with measurements were made beforehand, with older builds of our DFT code. A barrier joins r²SCAN's Fermi level to the bulk's HSE06 band edges through the electrostatic potential in that middle, with spin–orbit coupling in the valence edge. It and the interface energy are means of the cell's two interfaces. The interface energy is against the bulk semiconductor and the strained contact, whose strain energy is r²SCAN's, at the chemical potentials given, which are in the middle of any range that is left free, and against the pure element for any added atoms. What any stress in that crystal adds to their difference is taken out. The comparison with measurements doesn't test that strain energy. The interface energy with no reservoir has each cell at the potentials that favour it least, of those that the two crystals allow. A relaxation has settled once its forces are under 0.12 eV/Å and the next step promises under 0.03 eV, or once they are under 0.35 eV/Å and two steps have gained under 0.03 eV.", "check_against_measurements": {"summary": "This method failed its comparison with measurements on such contacts. Against published electron barriers of 13 contacts on GaN and AlN, it was 1.16 eV off (root mean square), though studies of n-type and p-type layers differ by more than that among themselves. Within one study, the difference between two contacts was 1.00 eV off, which is worse than the 0.42 eV of predicting none. AlGaN₂, BN, most compounds and interface energies are unchecked. That comparison came before the search was made to favour stoichiometric faces, and a rerun of most of its cases was still worse than predicting none. The calculated gaps of GaN and AlN are 3.15 and 5.61 eV, against a measured 3.43 (Liu et al., MRS Proceedings) and 6.02 (Physical Review B 82, 075208, 2010). So these values are this method's, and aren't known to be a real contact's.", "properties": {}}, "notes": ["with one cell, the barrier is that of the arrangement found, and another search could give a different one", "every interface is clean and at 0 K; the search lets the outer 3 to 4 Å of each crystal mix, which for a reactive metal can take up most or all of the contact, as that may be only 11 Å thick", "the search is short and can miss the lowest arrangement, and the barriers have no image lowering or band bending", "the k-mesh is shifted to leave out the zone's centre, so states at a band's very edge aren't sampled; a negative barrier means that the Fermi level lies in the band, and its size is rough", "VASP supplied the band edges' small steps from the k-mesh to the true extrema, and the spin–orbit shift", "the learned potential was given Sr in place of Eu", "in choosing the cells, any more or less N than a stoichiometric face has was priced at whichever end of the semiconductor's range of chemical potentials favours it least"], "electron_barrier_eV": 2.46, "hole_barrier_eV": 3.32, "hse06_band_gap_eV": 5.78, "interface_energy_J_per_m2": 2.19, "interface_energy_with_no_reservoir_J_per_m2": 2.19, "values_are": "means over the cells", "cells_without_a_result": 0, "barrier_standard_error_eV": 0.27, "barrier_standard_error_is": "from the 0.27 eV by which such a contact's cells usually scatter", "chemical_potentials_against_the_elements_eV": {"B": -1.32, "N": -1.32, "Eu": 0.0}, "cells": [{"contact_face": "(110)", "contact_strains_percent": [-0.5, -0.5], "area_angstrom2": 27.7, "formula": "B48Eu10N48", "electron_barrier_eV": 2.46, "hole_barrier_eV": 3.32, "interface_energy_J_per_m2": 2.19, "k_mesh": [6, 4, 1], "largest_force_eV_per_angstrom": 0.106, "relaxation_settled": true, "thickest_mixed_layer_angstrom": 0.0, "contact_atoms": 10, "contact_atoms_over_3.6_angstrom_from_the_semiconductors": 6, "structure_from_the_learned_potential": {"lattice_angstrom": [[2.555, 3.613, 0.0], [-5.11, 3.613, 0.0], [2.456, -1.756, 37.68]], "species": ["Eu", "Eu", "N", "N", "N", "B", "B", "B", "N", "N", "N", "B", "B", "B", "N", "N", "N", "B", "B", "B", "N", "N", "N", "B", "B", "B", "N", "N", "N", "B", "B", "B", "N", "N", "N", "B", "B", "B", "N", "N", "N", "B", "B", "B", "N", "N", "N", "B", "B", "B", "N", "N", "N", "B", "B", "B", "N", "N", "N", "B", "B", "B", "N", "N", "N", "B", "B", "B", "B", "B", "B", "N", "N", "N", "B", "B", "B", "N", "N", "N", "B", "B", "B", "N", "N", "N", "B", "B", "B", "N", "N", "N", "B", "B", "B", "N", "N", "N", "Eu", "Eu", "Eu", "Eu", "Eu", "Eu", "Eu", "Eu"], "cartesian_positions_angstrom": [[2.12, 3.338, -12.074], [-1.658, 3.337, -12.005], [-0.001, 2.593, -9.643], [-2.56, 6.208, -9.622], [-2.543, 2.603, -9.619], [-1.271, 5.549, -9.356], [1.274, 1.929, -9.342], [-1.273, 1.927, -9.339], [-1.275, 4.456, -8.344], [-3.835, 4.45, -8.337], [1.276, 4.45, -8.334], [-0.002, 3.584, -8.297], [-2.552, 3.584, -8.293], [-2.557, 7.193, -8.29], [-0.001, 2.682, -7.035], [-2.555, 6.293, -7.031], [-2.554, 2.683, -7.03], [-1.276, 5.405, -6.981], [1.276, 1.792, -6.979], [-1.277, 1.792, -6.978], [-1.277, 4.5, -5.749], [-3.831, 4.499, -5.75], [-1.276, 0.886, -5.75], [0.001, 3.605, -5.729], [-2.553, 3.603, -5.726], [0.002, -0.011, -5.727], [-2.555, 6.316, -4.474], [0.001, 2.704, -4.476], [-2.553, 2.703, -4.474], [1.278, 1.802, -4.454], [-1.275, 1.803, -4.454], [-1.276, 5.418, -4.452], [-1.278, 4.517, -3.194], [-3.832, 4.517, -3.194], [-1.278, 0.903, -3.194], [-2.555, 3.613, -3.194], [-5.11, 3.613, -3.194], [0.0, 3.613, -3.194], [-2.555, 2.71, -1.916], [-2.555, 6.323, -1.916], [-0.0, 2.71, -1.916], [-1.278, 5.42, -1.916], [1.278, 1.807, -1.916], [-1.278, 1.807, -1.916], [-1.278, 4.517, -0.639], [-3.832, 4.517, -0.639], [-1.278, 0.903, -0.639], [-2.555, 3.613, -0.639], [-0.0, 0.0, -0.639], [0.0, 3.613, -0.639], [-2.555, 2.71, 0.639], [-2.555, 6.323, 0.639], [0.0, 2.71, 0.639], [-1.278, 5.42, 0.639], [-3.832, 5.42, 0.639], [-1.278, 1.807, 0.639], [-1.278, 4.517, 1.916], [-3.832, 4.517, 1.916], [-1.278, 0.903, 1.916], [-2.555, 3.613, 1.916], [-5.11, 3.613, 1.916], [0.0, 3.613, 1.916], [-2.555, 2.71, 3.194], [-2.555, 6.323, 3.194], [0.0, 2.71, 3.194], [-1.278, 5.42, 3.194], [1.278, 1.807, 3.194], [-1.278, 1.807, 3.194], [0.003, 3.61, 4.455], [-2.552, 3.612, 4.454], [0.002, -0.002, 4.454], [-1.274, 4.511, 4.474], [-3.831, 4.512, 4.474], [-1.276, 0.898, 4.475], [-1.276, 5.412, 5.728], [1.281, 1.797, 5.728], [-1.276, 1.8, 5.727], [0.003, 2.693, 5.75], [-2.554, 2.695, 5.75], [-2.554, 6.308, 5.749], [-0.0, 3.602, 6.979], [-2.554, 3.603, 6.98], [-0.0, -0.011, 6.98], [-3.832, 4.492, 7.032], [-1.277, 4.493, 7.03], [1.276, 4.493, 7.034], [-3.834, 5.392, 8.291], [-1.276, 5.395, 8.294], [-1.279, 1.782, 8.298], [-0.001, 2.648, 8.337], [-2.558, 6.263, 8.339], [-2.553, 2.654, 8.343], [0.002, 3.736, 9.342], [-0.007, 0.126, 9.347], [-2.553, 3.746, 9.358], [-1.269, 4.411, 9.618], [-3.841, 4.406, 9.62], [1.273, 4.404, 9.643], [-0.385, 5.157, 12.001], [0.834, 1.545, 12.071], [2.137, 3.349, 15.427], [-1.699, 3.353, 15.412], [0.822, 1.568, 18.852], [-0.456, 5.178, 18.842], [2.078, 3.382, 22.283], [-1.754, 3.374, 22.267]]}, "structure_relaxed_in_r2scan": {"lattice_angstrom": [[2.555, 3.613, 0.0], [-5.11, 3.613, 0.0], [2.449, -1.73, 36.268]], "species": ["Eu", "Eu", "N", "N", "N", "B", "B", "B", "N", "N", "N", "B", "B", "B", "N", "N", "N", "B", "B", "B", "N", "N", "N", "B", "B", "B", "N", "N", "N", "B", "B", "B", "N", "N", "N", "B", "B", "B", "N", "N", "N", "B", "B", "B", "N", "N", "N", "B", "B", "B", "N", "N", "N", "B", "B", "B", "N", "N", "N", "B", "B", "B", "N", "N", "N", "B", "B", "B", "B", "B", "B", "N", "N", "N", "B", "B", "B", "N", "N", "N", "B", "B", "B", "N", "N", "N", "B", "B", "B", "N", "N", "N", "B", "B", "B", "N", "N", "N", "Eu", "Eu", "Eu", "Eu", "Eu", "Eu", "Eu", "Eu"], "cartesian_positions_angstrom": [[2.204, 3.446, -11.861], [-1.568, 3.438, -11.722], [0.005, 2.664, -9.601], [-2.569, 6.296, -9.548], [-2.546, 2.695, -9.555], [-1.27, 5.533, -9.497], [1.274, 1.972, -9.361], [-1.283, 1.909, -9.447], [-1.272, 4.508, -8.318], [-3.834, 4.505, -8.313], [1.275, 4.502, -8.309], [-0.004, 3.627, -8.33], [-2.545, 3.62, -8.329], [-2.559, 7.237, -8.312], [-0.0, 2.711, -7.023], [-2.553, 6.326, -7.015], [-2.553, 2.714, -7.019], [-1.273, 5.424, -7.023], [1.279, 1.816, -7.002], [-1.28, 1.813, -7.014], [-1.276, 4.517, -5.749], [-3.831, 4.516, -5.745], [-1.276, 0.903, -5.747], [-0.001, 3.615, -5.747], [-2.552, 3.612, -5.747], [0.001, -0.0, -5.743], [-2.554, 6.323, -4.468], [0.001, 2.709, -4.47], [-2.554, 2.71, -4.469], [1.278, 1.808, -4.467], [-1.277, 1.807, -4.469], [-1.276, 5.42, -4.47], [-1.278, 4.517, -3.194], [-3.832, 4.517, -3.194], [-1.278, 0.903, -3.194], [-2.555, 3.613, -3.194], [-5.11, 3.613, -3.194], [0.0, 3.613, -3.194], [-2.555, 2.71, -1.916], [-2.555, 6.323, -1.916], [0.0, 2.71, -1.916], [-1.278, 5.42, -1.916], [1.278, 1.807, -1.916], [-1.278, 1.807, -1.916], [-1.278, 4.517, -0.639], [-3.832, 4.517, -0.639], [-1.278, 0.903, -0.639], [-2.555, 3.613, -0.639], [0.0, 0.0, -0.639], [0.0, 3.613, -0.639], [-2.555, 2.71, 0.639], [-2.555, 6.323, 0.639], [0.0, 2.71, 0.639], [-1.278, 5.42, 0.639], [-3.832, 5.42, 0.639], [-1.278, 1.807, 0.639], [-1.278, 4.517, 1.916], [-3.832, 4.517, 1.916], [-1.278, 0.903, 1.916], [-2.555, 3.613, 1.916], [-5.11, 3.613, 1.916], [0.0, 3.613, 1.916], [-2.555, 2.71, 3.194], [-2.555, 6.323, 3.194], [0.0, 2.71, 3.194], [-1.278, 5.42, 3.194], [1.278, 1.807, 3.194], [-1.278, 1.807, 3.194], [-0.0, 3.614, 4.47], [-2.555, 3.614, 4.471], [-0.0, 0.001, 4.468], [-1.278, 4.517, 4.469], [-3.833, 4.517, 4.468], [-1.278, 0.903, 4.47], [-1.277, 5.419, 5.749], [1.277, 1.807, 5.744], [-1.28, 1.808, 5.749], [-0.001, 2.709, 5.747], [-2.555, 2.709, 5.749], [-2.556, 6.323, 5.745], [-0.005, 3.62, 7.015], [-2.553, 3.618, 7.024], [-0.001, 0.01, 7.003], [-3.833, 4.52, 7.016], [-1.279, 4.521, 7.02], [1.275, 4.518, 7.025], [-3.84, 5.434, 8.312], [-1.271, 5.425, 8.332], [-1.283, 1.821, 8.332], [-0.005, 2.698, 8.309], [-2.559, 6.313, 8.313], [-2.553, 2.7, 8.321], [-0.007, 3.712, 9.456], [-0.008, 0.17, 9.355], [-2.551, 3.729, 9.498], [-1.273, 4.501, 9.555], [-3.85, 4.49, 9.552], [1.28, 4.474, 9.602], [-0.323, 5.212, 11.736], [0.885, 1.614, 11.87], [2.365, 3.259, 14.991], [-1.549, 3.206, 15.0], [0.67, 1.715, 18.257], [-0.598, 5.298, 18.042], [2.464, 3.22, 21.308], [-1.41, 3.276, 21.3]]}}], "notes_on_the_results": {"notes": ["a thin film of so reactive a metal may not keep the strain whose energy is taken out of the interface energy, and that strain energy is worth under 0.01 J/m², or under 1% of the interface energy", "the learned potential has this contact's own cell up to 8% from r²SCAN's, so its choice of cells is less sure", "the learned potential has no spin; in r²SCAN the moments were started parallel, and some may have turned over; no other start was tried, though another order may lie lower, and the real crystal may be antiferromagnetic or nonmagnetic"]}, "run_times": ["structure search with the learned potential PET-MAD (106 atoms): 547 s on 16 vCPUs (AMD EPYC).", "r²SCAN relaxation in our DFT code (106 atoms): 1,653 s on 16 vCPUs (Intel Xeon).", "r²SCAN relaxation of a contact's cell in our DFT code (106 atoms): 131 s on 32 vCPUs (AMD EPYC).", "r²SCAN single point of a contact's cell in our DFT code (106 atoms): 130 s on 60 vCPUs (AMD EPYC).", "r²SCAN single point of the bulk semiconductor in our DFT code (2 atoms): 2 s on 16 vCPUs (AMD EPYC).", "r²SCAN single points of the bulk references in our DFT code, 3 runs (1 to 12 atoms): 3 to 6 s each on 8 vCPUs (AMD EPYC, Intel Xeon).", "r²SCAN single points of the bulk references in our DFT code (2 atoms): 7 s on 16 vCPUs (AMD EPYC).", "r²SCAN relaxation of the bulk contact, strained and unstrained, in our DFT code (1 atoms): 23 s on 4 vCPUs (AMD EPYC)."]}